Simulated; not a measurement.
{"subject": "4H-SiC with Sn on 2.78% of the C sites (1.3×10²¹ cm⁻³)", "series": ["Dopants on 2.78% of the C sites of 4H-SiC (1.3×10²¹ cm⁻³)", "Sn on C in 4H-SiC"], "host": {"name": "4H-SiC", "space_group": "P6_3mc", "conventional_vectors_ang": {"a": [1.539, -2.665, 0.0], "b": [-3.078, 0.0, 0.0], "c": [0.0, 0.0, -10.077]}, "about": "Its lattice was relaxed beforehand in our DFT code, with r²SCAN.", "conduction_edge_at": "M", "valence_edge_at": "Γ"}, "cell": {"about": "One neutral dopant in a periodic cell with the undoped lattice, so the dopants form an ordered array, all of them substitutional, with no pairs, clusters or compensating defects. It doesn't show whether so much can be dissolved, or how much of it would be active in a real sample. In particular, one neutral dopant can't form a negative DX centre by taking another's electron.", "formula": "Si36C35Sn", "nearest_dopants_apart_ang": 9.2, "vectors_ang": [[9.233, 0.0, 0.0], [-4.617, 7.996, 0.0], [0.0, 0.0, 10.077]]}, "structure": {"method": "r²SCAN in VASP 6.6.1 (our patched build), on a k-mesh of 3×3×3, through Γ, with our own optimiser. PBEsol first relaxed 12 starts with no symmetry in a cell of 72 atoms: the dopant on each of the 2 distinct sites, and on the best one or two, with its neighbours moved out or in, with a bond broken in either of two ways, and shaken. r²SCAN then relaxed the lowest few there, each with the symmetry that it nearly had, and the best once more with no symmetry and a bond stretched. A form with less symmetry is taken only if it's lower by about 0.03 eV. In r²SCAN, a dopant whose valence differs from the replaced atom's began with a moment, and unless one is given lost it, or was lower without it. A hybrid's own relaxation, which wasn't run, might trap a carrier that this leaves free.", "site": "C 2b, beside 4 Si (hexagonal)", "point_group": "3m", "keeps_the_site's_symmetry": true, "dopant's_move_ang": 0.02, "bonds_ang": ["Si 2.258", "Si 2.258", "Si 2.258", "Si 2.280"], "the_replaced_atom's_bonds_ang": ["Si 1.883", "Si 1.883", "Si 1.883", "Si 1.895"], "atoms_near_the_dopant_ang": ["Sn 0.000 0.000 0.000", "Si 1.830 1.057 0.794", "Si -1.830 1.057 0.794", "Si 0.000 -2.114 0.794", "Si 0.000 0.000 -2.280", "C -1.571 2.722 0.019", "C 1.572 -2.722 0.019", "C 3.143 0.000 0.019", "C 1.571 2.722 0.019", "C -3.143 0.000 0.019", "C -1.572 -2.722 0.019", "C 1.591 0.918 -2.604", "C -1.591 0.918 -2.604", "C 0.000 -1.837 -2.604", "C 1.588 0.917 2.636", "C -1.588 0.917 2.636", "C 0.000 -1.834 2.636", "Si -1.547 2.662 -1.879", "Si 3.078 0.009 -1.879", "Si 1.547 2.662 -1.879", "Si 1.532 -2.670 -1.879", "Si -3.078 0.009 -1.879", "Si -1.532 -2.670 -1.879", "Si 0.000 3.554 0.645", "Si 3.078 -1.777 0.645", "Si -3.078 -1.777 0.645", "Si 1.550 -0.895 3.174", "Si 0.000 1.790 3.174", "Si -1.550 -0.895 3.174"], "other_forms": [{"energy_over_it_eV": 0.01, "site": "C 2a, beside 4 Si (quasi-cubic)", "point_group": "3m", "keeps_the_site's_symmetry": true, "dopant's_move_ang": 0.06, "bonds_ang": ["Si 2.263", "Si 2.263", "Si 2.263", "Si 2.267"]}], "notes": ["Another site or form lies close, and the other methods might prefer it."]}, "lattice_strain": {"method": "r²SCAN in VASP 6.6.1 (our patched build): the doped cell's stress, less the undoped cell's and corrected for the plane waves' cutoff and the forces left on its atoms, over the host's stiffness. This is the strain that would free the cell, to first order, averaged over the dopant's orientations. It includes the free carriers' own effect. The bands below are at the undoped lattice, and the gap's further change is the undoped host's under this strain, in r²SCAN.", "known_error": "Against measured lattices, for 17 dopants in Si, Ge, diamond, GaAs, GaSb and two oxides, the median error in the strain over the dopants' density was 0.25 Å³, or 9%, with every sign right, which passed our check. In those oxides, Nb's in SrTiO₃ was 1% too large, and Sn's in In₂O₃ 37% too small. It has no layered host.", "mean_linear_strain_percent": 1.091, "by_axis_percent": {"across c": 1.064, "along c": 1.145}, "linear_strain_over_the_dopants'_density_ang3": 8.12, "gap's_further_change_eV": -0.02}, "bands": {"method": "Each method is a self-consistent run in VASP 6.6.1 (our patched build) on the structure above, with a Gaussian smearing of 0.08 eV and no spin–orbit coupling. Our own script unfolds its orbitals by projecting them on the host's Bloch states. A doped cell's band edge is where most of the weight of the host's edge state has gone, so the dopant's own states may lie in the gap beyond it. Where the dopant splits degenerate states, an edge or valley is the mean of those that fold onto one k-point of the cell. Changes are from the same cell with no dopant, and an edge's own shift is against the mean potential at the cores of the host's atoms beyond the dopant's neighbours. A share on an atom is that of the weight within all the atoms' spheres. Carriers count as free where over half of their orbital (or 35%, if that gives a whole number of them) lies on the host's few states nearest the edge, or nearly all on its nearest dozen, and the edge itself holds some. Two filled orbitals that share one such state evenly count as one. The plane waves reach 430 eV, with the PAW files C_GW, Si_GW and Sn_d. The array folds host states near the conduction edge onto each other, and the dopant's self-consistent potential mixes them. The scattering potential is the root-mean-square matrix element between those that first become nearly level, about 0.40 eV from the edge and 0.79 Å⁻¹ apart, times the cell's volume. Where a second band is nearly level at the same wavevector, the mean includes the element with it too, which may be zero by symmetry. In the Born approximation the rate of scattering between them goes as its square. It isn't a mobility, and says nothing of scattering between other states. It's left out where the dopant mixes them strongly with further levels. Levels are from the doped cell's valence edge, and their ranges are over the k-points that were run. The dopant's own are the states with over a quarter of their weight on it, within the energies that were looked at. For these levels, an edge that isn't well defined is taken as the undoped cell's, aligned by the potential at the cores, or, in a cell with no free carriers or partly filled band, as its lowest empty level, if that is higher.", "known_error": "For 11 isovalent dopants in tetrahedral hosts and In₂O₃, HSE06's change of gap, with the lattice free, always had the measured sign, and a median error of 0.02 eV, or 18% (15 to 34% in the meta-GGAs). It missed our check on the differences between one host's dopants. In our tests on F in ZnO and Al in Si, a cutoff of 620 eV with finer grids moved the meta-GGAs' change of gap, Fermi level and mass by at most 1%. For Al in 54 atoms of Si, a finer k-mesh moved HSE06's by 3%, 1% and under 1%. The array's shape matters. For 147 dopants in two shapes of cell, scaled to one concentration, r²SCAN's change of gap differed by a median of 0.012 eV (28% of it), and for one in ten by over 0.04 eV, or more than its own size.", "HSE06, a screened hybrid": {"k_mesh": "2×2×2, shifted off Γ", "spin": "It was run without spin.", "outcome": "It gives no free carriers.", "undoped_gap_eV": 3.137, "conduction_edge": {"shift_eV": -0.071, "weight_kept_percent": 93, "on_the_dopant_percent": 5.2}, "valence_edge": {"note": "It isn't well defined, since the dopant spreads its weight over levels that lie well apart.", "split_between": [{"shift_eV": -0.224, "weight_percent": 76}, {"shift_eV": 1.407, "weight_percent": 17}]}, "gap_between_the_cell's_filled_and_empty_bands_at_the_k_points_run_eV": 1.645, "conduction_band_at_the_level_that_one_electron_for_each_dopant_would_reach": {"slope_over_the_undoped_band's": 0.99, "at_each_pair_of_k_points": [0.97, 1.01, 0.99, 0.99], "with_only_the_seven_nearest_put_down_to_the_array": 0.98, "with_the_array's_own_slowing": 0.9, "weight_kept_percent": 84, "on_the_dopant_percent": 4.5, "mostly_in_its_shell": "p", "on_the_replaced_atom_when_undoped_percent": 0.7}, "scattering_potential_for_electrons_eV_ang3": 64.0, "impurity_bands_in_the_gap": [{"range_at_its_few_k_points_eV": [0.11, 0.47], "on_the_dopant_percent": 37, "on_its_neighbours_percent": 23, "can_hold_electrons": 2}, {"range_at_its_few_k_points_eV": [0.54, 1.41], "on_the_dopant_percent": 33, "on_its_neighbours_percent": 20, "can_hold_electrons": 2}, {"range_at_its_few_k_points_eV": [0.82, 1.41], "on_the_dopant_percent": 34, "on_its_neighbours_percent": 21, "can_hold_electrons": 2}], "energies_looked_at_eV": [-1.4, 6.6], "notes": ["Its k-mesh is too coarse to give a wide band's mean level or filling, and may part one such band into several entries."]}, "r²SCAN, a meta-GGA": {"k_mesh": "6×6×6, shifted off Γ", "spin": "It was run without spin.", "outcome": "It gives no free carriers.", "undoped_gap_eV": 2.605, "conduction_edge": {"shift_eV": -0.069, "weight_kept_percent": 92, "on_the_dopant_percent": 5.4}, "valence_edge": {"note": "It isn't well defined, since the dopant spreads its weight over levels that lie well apart.", "split_between": [{"shift_eV": -0.215, "weight_percent": 76}, {"shift_eV": 1.353, "weight_percent": 18}]}, "gap_between_the_cell's_filled_and_empty_bands_at_the_k_points_run_eV": 1.17, "conduction_band_at_the_level_that_one_electron_for_each_dopant_would_reach": {"slope_over_the_undoped_band's": 0.99, "at_each_pair_of_k_points": [0.97, 1.01, 0.98, 0.99], "with_only_the_seven_nearest_put_down_to_the_array": 0.98, "with_the_array's_own_slowing": 0.89, "weight_kept_percent": 83, "on_the_dopant_percent": 4.5, "mostly_in_its_shell": "p", "on_the_replaced_atom_when_undoped_percent": 0.7}, "scattering_potential_for_electrons_eV_ang3": 68.0, "impurity_bands_in_the_gap": [{"mean_eV": 0.34, "range_eV": [0.09, 0.45], "filled_percent": 100, "on_the_dopant_percent": 34, "on_its_neighbours_percent": 22, "can_hold_electrons": 2}, {"mean_eV": 0.68, "range_eV": [0.47, 1.35], "filled_percent": 100, "on_the_dopant_percent": 33, "on_its_neighbours_percent": 20, "can_hold_electrons": 2}, {"mean_eV": 1.06, "range_eV": [0.7, 1.35], "filled_percent": 100, "on_the_dopant_percent": 33, "on_its_neighbours_percent": 20, "can_hold_electrons": 2}], "dopant's_own_levels": [{"shell": "p", "lies": "in the gap", "mean_eV": 0.69, "range_eV": [0.1, 1.35], "filled_percent": 100, "on_the_dopant_percent": 33}], "energies_looked_at_eV": [-1.4, 6.0]}, "TASK, a meta-GGA made for band gaps": {"k_mesh": "6×6×6, shifted off Γ", "spin": "It was run without spin.", "outcome": "It gives no free carriers.", "undoped_gap_eV": 2.955, "conduction_edge": {"shift_eV": -0.088, "weight_kept_percent": 91, "on_the_dopant_percent": 5.5}, "valence_edge": {"note": "It isn't well defined, since the dopant spreads its weight over levels that lie well apart.", "split_between": [{"shift_eV": -0.218, "weight_percent": 76}, {"shift_eV": 1.466, "weight_percent": 17}]}, "gap_between_the_cell's_filled_and_empty_bands_at_the_k_points_run_eV": 1.385, "conduction_band_at_the_level_that_one_electron_for_each_dopant_would_reach": {"slope_over_the_undoped_band's": 0.98, "at_each_pair_of_k_points": [0.88, 1.04, 0.98, 0.99], "with_only_the_seven_nearest_put_down_to_the_array": 0.97, "with_the_array's_own_slowing": 0.84, "weight_kept_percent": 80, "on_the_dopant_percent": 4.6, "mostly_in_its_shell": "p", "on_the_replaced_atom_when_undoped_percent": 0.7}, "scattering_potential_for_electrons_eV_ang3": 80.0, "impurity_bands_in_the_gap": [{"mean_eV": 0.41, "range_eV": [0.16, 0.52], "filled_percent": 100, "on_the_dopant_percent": 34, "on_its_neighbours_percent": 22, "can_hold_electrons": 2}, {"mean_eV": 0.76, "range_eV": [0.54, 1.47], "filled_percent": 100, "on_the_dopant_percent": 33, "on_its_neighbours_percent": 20, "can_hold_electrons": 2}, {"mean_eV": 1.16, "range_eV": [0.78, 1.47], "filled_percent": 100, "on_the_dopant_percent": 34, "on_its_neighbours_percent": 20, "can_hold_electrons": 2}], "dopant's_own_levels": [{"shell": "p", "lies": "in the gap", "mean_eV": 0.77, "range_eV": [0.16, 1.46], "filled_percent": 100, "on_the_dopant_percent": 34}], "energies_looked_at_eV": [-1.4, 6.4]}, "LAK, a meta-GGA made for gaps and bonding": {"k_mesh": "6×6×6, shifted off Γ", "spin": "It was run without spin.", "outcome": "It gives no free carriers.", "undoped_gap_eV": 3.008, "conduction_edge": {"shift_eV": -0.112, "weight_kept_percent": 91, "on_the_dopant_percent": 5.5, "split_between": [{"shift_eV": -0.135, "weight_percent": 81}, {"shift_eV": 0.078, "weight_percent": 10}]}, "valence_edge": {"note": "It isn't well defined, since the dopant spreads its weight over levels that lie well apart.", "split_between": [{"shift_eV": -0.213, "weight_percent": 76}, {"shift_eV": 1.423, "weight_percent": 17}]}, "gap_between_the_cell's_filled_and_empty_bands_at_the_k_points_run_eV": 1.451, "conduction_band_at_the_level_that_one_electron_for_each_dopant_would_reach": {"slope_over_the_undoped_band's": 0.98, "at_each_pair_of_k_points": [0.96, 1.0, 0.98, 0.99], "with_only_the_seven_nearest_put_down_to_the_array": 0.97, "with_the_array's_own_slowing": 0.83, "weight_kept_percent": 76, "on_the_dopant_percent": 4.9, "mostly_in_its_shell": "p", "on_the_replaced_atom_when_undoped_percent": 0.7}, "scattering_potential_for_electrons_eV_ang3": 86.0, "impurity_bands_in_the_gap": [{"mean_eV": 0.42, "range_eV": [0.19, 0.53], "filled_percent": 100, "on_the_dopant_percent": 35, "on_its_neighbours_percent": 23, "can_hold_electrons": 2}, {"mean_eV": 0.76, "range_eV": [0.56, 1.42], "filled_percent": 100, "on_the_dopant_percent": 34, "on_its_neighbours_percent": 21, "can_hold_electrons": 2}, {"mean_eV": 1.14, "range_eV": [0.79, 1.42], "filled_percent": 100, "on_the_dopant_percent": 34, "on_its_neighbours_percent": 21, "can_hold_electrons": 2}], "dopant's_own_levels": [{"shell": "p", "lies": "in the gap", "mean_eV": 0.77, "range_eV": [0.19, 1.42], "filled_percent": 100, "on_the_dopant_percent": 35}], "energies_looked_at_eV": [-1.4, 6.4]}}, "run_times": ["PBEsol relaxation of a doped cell in VASP, 12 runs (72 atoms): 188 to 461 s each on 8 vCPUs (AMD EPYC, Intel Xeon).", "r²SCAN relaxation of a doped cell in VASP, 2 runs (72 atoms): 614 to 667 s each on 16 vCPUs (AMD EPYC).", "r²SCAN relaxation of a doped cell in VASP (72 atoms): 1,293 s on 32 vCPUs (AMD EPYC).", "r²SCAN stress of the doped cell in VASP (72 atoms): 709 s on 32 vCPUs (AMD EPYC).", "r²SCAN stress of the undoped cell in VASP (72 atoms): 927 s on 32 vCPUs (AMD EPYC).", "r²SCAN bands of the doped cell in VASP (72 atoms): 1,475 s on 32 vCPUs (Intel Xeon).", "r²SCAN bands of the undoped cell in VASP (72 atoms): 363 s on 32 vCPUs (AMD EPYC).", "TASK bands of the doped cell in VASP (72 atoms): 896 s on 32 vCPUs (AMD EPYC).", "TASK bands of the undoped cell in VASP (72 atoms): 345 s on 32 vCPUs (Intel Xeon).", "LAK bands of the doped cell in VASP (72 atoms): 822 s on 32 vCPUs (Intel Xeon).", "LAK bands of the undoped cell in VASP (72 atoms): 442 s on 32 vCPUs (AMD EPYC).", "HSE06 bands of the doped cell in VASP (72 atoms): 2,056 s on 32 vCPUs (AMD EPYC).", "HSE06 bands of the undoped cell in VASP (72 atoms): 2,150 s on 32 vCPUs (AMD EPYC)."]}